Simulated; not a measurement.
{"formula": "Ba8Au5Ge", "space_group": "I-4", "property": "Mössbauer parameters", "of": {"nucleus": "197Au"}, "method": {"name": "r²SCAN", "program": "dft", "known_error": "Those of linear gold(I) were 11 to 38% too small, and those of square-planar gold(III) up to 1.9 mm/s off, most of all where the measured one is near zero."}, "notes": ["Spin–orbit coupling is left out, which can move the gradients at and beside Au. In our tests it moved some heavy elements' by next to nothing, and Bi's in Bi₂Se₃ by over half.", "The line was fitted to shifts from −1.47 to +2.45 mm/s, so one outside that range may be further off."], "values": {"sites": {"Au1": {"isomer_shift_mm_per_s": null, "quadrupole_splitting_mm_per_s": -1.23, "Vzz_1e21_V_per_m2": -11.6, "asymmetry": 0, "Vzz_axis": "along c"}, "Au2": {"isomer_shift_mm_per_s": null, "quadrupole_splitting_mm_per_s": -1.82, "Vzz_1e21_V_per_m2": -16.4, "asymmetry": 0.53, "Vzz_axis": "at right angles to c"}}}, "structure": {"cell": {"a": 10.127, "c": 10.007}, "sites": [["Ba", "8g", 0.0622, 0.1856, 0.3111], ["Ba", "8g", 0.061, 0.3169, 0.9503], ["Au", "2a", 0, 0, 0], ["Au", "8g", 0.113, 0.2525, 0.6283], ["Ge", "2c", 0, 0.5, 0.25]], "relaxed_in": "r²SCAN", "starting_structure": "a calculated one from the Alexandria database"}, "ground_state": {"method": "r²SCAN", "program": "dft", "energy_above_hull_meV_per_atom": 39, "magnetic_order": "none"}, "notes_on_the_results": {"notes": ["The parameters are for atoms at rest. Velocities are for the γ ray of 77.3 keV. The splitting has the sign of eQVzz, for the ground level's tabulated quadrupole moment Q of +547 mb (Stone, IAEA, INDC(NDS)-0833, 2021). A site's number counts its element's sites in the structure's order.", "At Au1 the isomer shift comes out as +7.51 mm/s.", "At Au2 the isomer shift comes out as +7.80 mm/s.", "By Löwdin's projections in the DFT code, Au1's d orbitals hold 9.71 electrons, and dxy + dx²−y² − (dxz + dyz)/2 − dz² is −0.02, with z along the axis of Vzz; Au2's d orbitals hold 9.72 electrons, and dxy + dx²−y² − (dxz + dyz)/2 − dz² is −0.01, with z along the axis of Vzz. These counts move charge from anions to cations, so they compare only between sites with like neighbours, and to about 0.03 electron. A positive imbalance makes Vzz more positive, but uneven p orbitals, which aren't counted, often outweigh it.", "The isomer shift is against a source in Pt, from the density at the nucleus by a straight line that is fitted to the measured shifts of 12 sites. It misses those by nearly a fifth of their range, so the shift isn't given as a value."]}, "run_times": {"this_property": ["r²SCAN single point with electric field gradients (14 atoms, 500 k-points): 2.3 min on 4 vCPUs (Intel Xeon).", "r²SCAN single point with electric field gradients on a coarser k-mesh as a check (14 atoms, 192 k-points): 2.5 min on 4 vCPUs (Intel Xeon).", "r²SCAN single point (14 atoms, 192 k-points): 65 s on 16 vCPUs (Intel Xeon).", "Together these used 37 vCPU-minutes."]}}